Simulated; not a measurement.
{"material": "amorphous In₇₄W₁₈Zn₈ oxide", "nominal_atomic_percent": {"In": 27.11, "O": 63.37, "W": 6.59, "Zn": 2.93}, "how_its_cells_were_made": "The learned potential PET-MAD-S 1.6 cooled 6 melts of about 102 atoms (starting temperature 3100 to 3300 K) at 67 to 72 K/ps, with its pressure corrected to DFT's, to 45% of their starting temperature, and then to 300 K in a few ps. VASP, in r²SCAN+rVV10 without spin, then relaxed each glass's atoms and volume at 0 K. Springs kept the hot anions from pairing. So fast a quench leaves more disorder than a real glass has, and the composition may really crystallise or unmix.", "cell": "Number 2 of 6. One cell's values scatter about the glass's.", "atoms_in_the_cell": {"In": 28, "O": 66, "W": 7, "Zn": 3}, "structure": {"method": "A learned potential's quench, last relaxed in r²SCAN+rVV10 by our DFT code.", "cubic_cell_side_angstrom": 11.139, "positions_angstrom": {"In": [[3.28, 3.44, 10.36], [8.89, 3.71, 7.05], [1.76, 8.88, 7.88], [4.16, 9.69, 5.54], [8.59, 1.07, 9.01], [3.7, 2.89, 5.18], [5.7, 0.93, 10.71], [7.01, 4.03, 11.0], [8.39, 2.04, 2.08], [1.38, 10.8, 4.38], [5.46, 7.99, 11.11], [3.8, 6.38, 7.96], [3.69, 8.17, 2.83], [3.11, 0.7, 7.79], [10.75, 6.67, 8.96], [5.58, 3.15, 8.15], [0.85, 5.11, 1.83], [11.12, 7.89, 2.94], [10.05, 6.63, 5.91], [8.51, 6.78, 0.86], [4.61, 0.92, 2.68], [7.3, 8.45, 4.49], [4.33, 4.72, 2.13], [9.39, 10.77, 3.95], [2.58, 7.06, 0.09], [1.28, 3.96, 7.47], [8.44, 9.2, 9.8], [3.06, 10.54, 10.94]], "O": [[2.52, 4.93, 0.55], [2.11, 10.55, 9.11], [9.3, 0.21, 1.6], [1.18, 4.17, 5.33], [8.5, 5.12, 5.27], [11.04, 8.11, 7.33], [5.84, 5.32, 3.9], [8.99, 7.17, 9.91], [1.24, 3.18, 9.46], [7.63, 5.06, 1.61], [1.43, 7.44, 9.53], [10.08, 1.69, 3.42], [8.1, 6.87, 3.2], [1.77, 7.32, 2.02], [4.18, 1.8, 9.29], [3.62, 8.86, 0.83], [9.76, 2.76, 8.82], [6.55, 1.0, 1.63], [4.71, 6.71, 1.66], [10.74, 10.9, 5.46], [10.44, 9.36, 11.02], [7.37, 8.53, 0.57], [2.48, 5.13, 3.32], [10.76, 4.18, 3.27], [5.09, 0.53, 4.67], [3.92, 4.39, 8.56], [3.19, 10.22, 3.52], [5.04, 10.12, 10.17], [7.71, 1.08, 4.51], [5.28, 8.49, 4.3], [1.93, 6.03, 6.98], [10.62, 1.0, 10.53], [6.77, 5.97, 10.25], [8.95, 3.01, 0.27], [2.29, 10.4, 6.28], [1.55, 1.8, 4.14], [11.08, 9.93, 2.81], [7.35, 4.54, 8.18], [4.15, 7.03, 9.89], [0.44, 6.6, 4.53], [9.3, 8.46, 5.12], [7.82, 9.83, 3.11], [7.68, 11.03, 10.49], [7.09, 10.16, 6.05], [8.53, 6.91, 7.4], [4.99, 11.01, 7.16], [5.04, 3.68, 0.43], [6.84, 2.39, 9.69], [3.92, 1.02, 0.76], [10.42, 6.53, 1.57], [7.65, 3.35, 3.4], [10.58, 4.98, 10.36], [10.29, 2.66, 5.93], [2.86, 7.55, 4.77], [3.8, 8.43, 7.39], [3.79, 4.99, 5.58], [4.21, 2.9, 3.21], [1.41, 11.07, 1.04], [5.48, 2.47, 6.23], [0.47, 3.07, 0.89], [10.54, 5.12, 7.45], [7.66, 1.68, 7.16], [5.81, 6.44, 7.29], [2.5, 2.38, 6.79], [9.23, 10.36, 8.29], [6.67, 8.28, 8.93]], "W": [[2.29, 5.86, 5.03], [6.61, 0.75, 5.84], [7.54, 5.13, 3.63], [0.04, 2.83, 4.37], [10.83, 10.88, 0.67], [10.69, 3.22, 10.49], [7.16, 6.49, 8.44]], "Zn": [[5.21, 9.48, 8.36], [7.46, 10.36, 1.33], [9.91, 9.64, 6.69]]}}, "density": {"method": "The volume that VASP's r²SCAN+rVV10 gave after the learned potential's quench.", "known_error": "It was 4% from the measured density (root mean square) in 45 oxide glasses and dense films.", "g_per_cm3": 6.91}, "thermal_conductivity": {"method": "Calculated by the harmonic theory of Allen and Feldman, in r²SCAN+rVV10 without spin, by our plane-wave PAW DFT code. That relaxed the cell's atoms again at its volume, to 0.003 eV/Å, and found its force constants by perturbation theory, at 500 eV and Γ. They were interpolated to 4×4×4 wavevectors, with the long-ranged forces of the Born charges. A mode's diffusivity sums its couplings to the others by the heat flux, and we gave that sum's delta function a Gaussian's standard deviation of 0.94 meV, which is four spacings of the lower half of the modes. The modes have Bose–Einstein statistics, and the structure is frozen at every temperature. Anharmonicity, the long free paths of sound waves, any electrons' heat and a film's interfaces are left out.", "known_error": "It usually reads low, and it failed its check on films. For about 55 bulk oxide glasses at room temperature, it gave a median 0.8 of the measured value, and 0.65 to 1.1 for eight in ten. About a quarter of those were measured as diffusivities, which we multiplied by our own heat capacities. For 19 oxide and nitride films the median was 0.8 too, but that range was 0.5 to 1.6, and it predicted the changes between one laboratory's films no better than assuming none. In–Zn and In–Ga–Zn oxides read 0.45 to 0.75, and no oxide of Hf or Zr could be checked. Other temperatures are nearly unchecked, and the cold values can be much lower still, as Si₃N₄'s was at 100 K.", "cautions": ["Some of these results are doubtful; see the notes after them."], "at_300_k_w_per_m_k": 0.739, "along_x_y_and_z_at_300_k_w_per_m_k": [0.748, 0.712, 0.757], "by_temperature_w_per_m_k": {"100 K": 0.443, "150 K": 0.564, "200 K": 0.645, "250 K": 0.7, "300 K": 0.739, "400 K": 0.786, "500 K": 0.812, "600 K": 0.828}, "notes_on_the_results": {"cautions": ["In this cell, some interpolated modes away from Γ are imaginary, and are left out."]}}, "dielectric_response": {"method": "Perturbation theory in r²SCAN+rVV10 by our DFT code, on a shifted 2×2×2 mesh, with the ions' part from the harmonic modes at Γ. One soft mode can dominate that part in a cell.", "known_error": "These weren't themselves checked against measurements. In 356 oxide cells both constants were a median 2% above those of a method in VASP, whose static constant erred by about 25% against measured oxides. That one was 1.6 to 1.8 times too high for five of nine films with much La or Zr, and only 0.4 to 0.6 of the four highest measured constants, those of Nb₂O₅, SrTa₂O₆, LaLuO₃ and a bismuth borate.", "electronic_dielectric_constant": 4.43, "static_dielectric_constant": 22.2, "mean_born_charges_e": {"In": 3.38, "O": -2.16, "W": 5.92, "Zn": 2.2}}, "run_times": ["r²SCAN+rVV10 relaxation, perturbation theory with a field and Allen–Feldman sums in our DFT code (104 atoms): 636 s on 16 vCPUs (AMD EPYC)."]}